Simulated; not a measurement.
{"formula": "SnGe2Se3", "space_group": "P3m1", "property": "piezoelectric response", "method": {"name": "r²SCAN+rVV10, from the Berry phases and stresses of strained cells, the Born charges and the vibrations at Γ, at 0 K, with the response to a field in r²SCAN", "program": "dft", "known_error": "In our tests of r²SCAN on three crystals like wurtzite, d₃₃ was 2 to 20% from the measured one, and a soft crystal's coefficients, or those whose electrons' and atoms' parts largely cancel, can be much further off."}, "notes": ["The coefficients are the independent ones of one domain, in Voigt's notation, with x along a and y in the plane of a and b. e is for a held strain, and d for a free crystal. Both change sign in the inverted crystal.", "The values leave out spin–orbit coupling."], "caution": "Some of these results are doubtful; see the notes after them.", "values": {"largest_longitudinal_e_C_per_m2": 3.77, "largest_longitudinal_d_pC_per_N": 134, "largest_shear_d_pC_per_N": 253, "size_of_hydrostatic_d_pC_per_N": 72.3, "largest_longitudinal_g_mV_m_per_N": 169, "largest_thickness_coupling_k2_percent": 41.4, "largest_shear_thickness_coupling_k2_percent": 39.1, "largest_clamped_film_e31f_C_per_m2": 4.81, "largest_harvesting_figure_GPa": 16.7, "e_C_per_m2": {"e15": -3.25, "e22": -0.99, "e31": -0.15, "e33": -3.02}, "d_pC_per_N": {"d15": -203, "d22": -75.2, "d31": 25.5, "d33": -123}, "elastic_constants_GPa": {"C11": 98.2, "C12": 24.7, "C13": 26.7, "C33": 35.6, "C44": 32.4, "C14": 22.3}}, "structure": {"cell": {"a": 4.005, "c": 10.487}, "sites": [["Sn", "1a", 0, 0, 0], ["Ge", "1b", "1/3", "2/3", 0.3425], ["Ge", "1c", "2/3", "1/3", 0.659], ["Se", "1a", 0, 0, 0.5326], ["Se", "1b", "1/3", "2/3", 0.8497], ["Se", "1c", "2/3", "1/3", 0.2155]], "relaxed_in": "r²SCAN+rVV10", "starting_structure": "a calculated one from the Open Quantum Materials Database"}, "ground_state": {"method": "r²SCAN+rVV10", "program": "dft", "energy_above_hull_meV_per_atom": 63, "magnetic_order": "none"}, "notes_on_the_results": {"notes": ["The longitudinal e is largest in size along (x, y, z) = (0.00, 0.73, 0.69), at −3.77 C/m². Of that, +0.13 comes from the electrons with the atoms held, and −3.90 from the atoms' shifts, to which the vibration at 86 cm⁻¹ (53% Se, 26% Ge and 21% Sn, by kinetic energy) gives −2.62.", "A plate's most nearly longitudinal thickness vibration has a coupling k² of up to 41.4%, with the plate's normal along c. Along it, the static permittivity with the cell held is 41.1, and the stiffness against stretching is 36 GPa. A shear thickness vibration's k² is up to 39.1%, with the normal along a. Its motion is along (x, y, z) = (0.00, 0.75, −0.66), with an e of 2.89 C/m² in size and a stiffness at zero field of 12.8 GPa. The static permittivity along that normal is 115.", "In a film that its substrate holds in the plane, the transverse coefficient e₃₁,f, which is the charge on its faces for a stretch in the plane, is up to 4.81 C/m² in size, with the film's normal along (x, y, z) = (0.00, 0.99, 0.10). With that normal, e₃₁,f is +4.81 C/m² for a stretch along (x, y, z) = (1.00, 0.00, 0.00), against +1.04 for one across that. Of the +4.81, +0.89 comes from the electrons with the atoms held, and +3.92 from the atoms' shifts, to which the vibration at 86 cm⁻¹ (53% Se, 26% Ge and 21% Sn, by kinetic energy) gives +3.61. The harvesting figure e₃₁,f²/ε is up to 16.7 GPa, with the normal along (x, y, z) = (0.00, 0.89, 0.45), where e₃₁,f is 4.54 C/m² in size and the film's relative permittivity is 139.", "In size, the largest longitudinal d is 134 pC/N, along (x, y, z) = (0.00, 0.77, 0.64). The largest voltage coefficient g of a plate with electrodes on its faces, which is d over the free crystal's permittivity, both along its normal, is 169 mV m/N, along c. The largest shear coefficient of any cut is 253 pC/N in size, with the field along a, and the shear in a plane that contains the field. The hydrostatic coefficient, which is the polarisation that an equal pressure on all sides gives, is 72.3 pC/N in size. For a field along the polar axis, in whichever sense gives the larger result, the least of the three principal strain coefficients is −25.5 pC/N.", "A run warned that its k-mesh is coarse for the Berry phase, since the states at two neighbouring points overlap by only 0.65. So e and the figures that follow from it may be off, by an amount that we haven't tested.", "The remaining notes are on the crystal's structure and ground state.", "In r²SCAN+rVV10, a gap as narrow as this crystal's is often half the real one, or less."]}, "run_times": {"this_property": ["r²SCAN+rVV10 finite-difference Γ-point phonons with their ground state (6 atoms, 243 k-points): 76 s on 16 vCPUs (Intel Xeon).", "r²SCAN DFPT permittivity and Born charges with their ground state (6 atoms, 243 k-points, 1,125-point k-mesh for the density and further k-points of its own for the field's response): 2.0 min on 16 vCPUs (AMD EPYC).", "r²SCAN+rVV10 single point with Berry-phase polarisation (6 atoms, 605 k-points): 34 s on 4 vCPUs (Intel Xeon).", "r²SCAN+rVV10 single point with Berry-phase polarisation, 4 runs (6 atoms, 605 k-points): 15 to 30 s each on 16 vCPUs (Intel Xeon), summing to 86 s.", "Together these used 78 vCPU-minutes."]}}